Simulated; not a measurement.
{"formula": "K2Hg3Sn2S8", "space_group": "Aea2", "property": "an insulator's quasiparticle gap, as photoemission measures it", "method": {"name": "G₀W₀, starting from the crystal as relaxed in r²SCAN+rVV10", "program": "dft", "settings": {"start": "r²SCAN"}, "as_run": ["G₀W₀ from r²SCAN, by the DFT code, on the structure that r²SCAN+rVV10 relaxed in the DFT code, with the screening's full dependence on frequency and without spin–orbit coupling or phonons."], "by_quantity": ["band gap, least direct gap: G₀W₀ from r²SCAN"], "in_general": "One step of many-body perturbation theory corrects a starting functional's band edges for screened exchange and correlation. Excitons, phonons and spin–orbit coupling, which usually lower absorption edges, are left out. Started from r²SCAN it averaged 0.1 eV above 24 simple solids' measured gaps, and started from HSE06 0.3, scattering by 0.2. From r²SCAN, shallow filled d levels left gaps too narrow, by 1.4 eV in CuCl and 0.5 in ZnO, probably partly because our basis is incomplete. The DFT code calculates the quasiparticle levels. Our own scripts extrapolate them in plane waves and k-points, interpolate the corrections onto the crystal's denser bands, and for heavy atoms may estimate spin–orbit coupling from its effect in r²SCAN."}, "notes": ["G₀W₀ from r²SCAN, by the DFT code, on the structure that r²SCAN+rVV10 relaxed in the DFT code, with the screening's full dependence on frequency and without spin–orbit coupling or phonons."], "caution": "Some of these results are doubtful; see the notes after them.", "values": {"band_gap_by_G₀W₀_from_r²SCAN_in_eV": 2.51, "least_direct_gap_by_G₀W₀_from_r²SCAN_in_eV": 3.22, "excess_of_the_least_direct_gap_over_the_band_gap_by_G₀W₀_from_r²SCAN_in_eV": 0.72}, "structure": {"cell": {"a": 19.596, "b": 9.959, "c": 8.32}, "sites": [["K", "8b", 0.1203, 0.213, 0], ["Hg", "4a", 0, 0, 0.3497], ["Hg", "8b", 0.2448, 0.4648, 0.1837], ["Sn", "8b", 0.1315, 0.2188, 0.5017], ["S", "8b", 0.0275, 0.2308, 0.3432], ["S", "8b", 0.124, 0.0163, 0.6608], ["S", "8b", 0.1331, 0.4212, 0.6614], ["S", "8b", 0.2308, 0.2158, 0.343]], "relaxed_in": "r²SCAN+rVV10", "starting_structure": "a measured one from the Crystallography Open Database"}, "notes_on_the_results": {"notes": ["Band gap by G₀W₀: 2.51 eV, indirect, from the zone-boundary point k = (0, 1, 0) to Γ. The least direct gap is 3.22 eV, at Γ. Here k is in the reciprocal axes of the conventional cell.", "In r²SCAN without rVV10, G₀W₀'s two edge states lie 1.59 eV apart. With bare exact exchange in place of r²SCAN's exchange and correlation they would lie 7.5 eV apart, so screening takes back 5.0 eV. The quasiparticles' weights Z are 0.76 at the top and 0.80 at the bottom.", "Convergence: 9 k-points, with the screening and the empty bands cut off at 100 eV, give an unconverged 2.46 eV. Extrapolating the mesh, from 4 and 9 points, changes that by −0.02 eV. Extrapolating the basis, by runs with harder PAW files and cutoffs of up to 260 eV on a coarser mesh, and by a remainder that is fitted to higher cutoffs in small cells, changes it by +0.07 eV. An edge lies between the mesh's points, where the correction is interpolated. The numerical error is about ±0.07 eV, mostly from the basis.", "Spin–orbit coupling changes r²SCAN's gap by under 0.02 eV."], "on_the_method": {"caveats": ["An edge lies between the mesh's points, where the correction is interpolated. The numerical error is about ±0.07 eV, mostly from the basis."], "uncertainty_of_the_calculation": {"band gap": "0.07 eV"}}}, "run_times": {"this_calculation": ["G₀W₀@r²SCAN quasiparticle energies with their ground state, 3 runs (30 atoms): from 38 s (2 k-points, 2,154 bands, 105 eV screening cutoff) to 97 s (4 k-points, 1,998 bands, 100 eV screening cutoff) on 16 vCPUs, summing to 3.1 min.", "G₀W₀@r²SCAN quasiparticle energies with their ground state, 3 runs (30 atoms): from 2.2 min (2 k-points, 4,077 bands, 165 eV screening cutoff) to 15 min (2 k-points, 7,899 bands, 260 eV screening cutoff) on 60 vCPUs, summing to 20 min.", "r²SCAN+rVV10 single point with band energies (30 atoms, 16 k-points, bands at 3 k-points): 60 s on 16 vCPUs (Intel Xeon).", "r²SCAN single point (30 atoms, 16 k-points): 30 s on 4 vCPUs (AMD EPYC).", "r²SCAN single point (30 atoms, 50 k-points): 20 s on 16 vCPUs (AMD EPYC).", "r²SCAN single point with band energies, 2 runs (30 atoms, 16 k-points): 35 s (bands at 8 k-points) and 71 s (bands at 35 k-points) on 16 vCPUs.", "r²SCAN+SOC single point with band energies (30 atoms, 16 k-points, with a search for the band edges over many further k-points): 1.8 min on 16 vCPUs (Intel Xeon).", "Together these used 22 vCPU-hours."]}}